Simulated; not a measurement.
{"formula": "La5Mo2O12", "space_group": "P1", "property": "relaxed structure and formation energy", "method": {"name": "r²SCAN+U (U = 2.7 eV on Mo)", "program": "dft", "known_error": "On oxides and halides with a U in our tests, it missed measured formation enthalpies by 0.03 eV per atom and volumes by 1% on average. Its competing phases and elements may have used any of our builds. Put on one zero, their energies agreed within 0.13 meV per atom in nine of ten, but about one magnetic run in fifty ended in another state."}, "notes": ["A learned potential took the relaxation's first steps, and DFT finished it. No distortion of lower symmetry was looked for, except any that an order of spins or orbitals brings, so the crystal may be unstable against one.", "The hull is built from a list of measured and predicted phases of these elements, in the same method. Most of those were relaxed by a learned potential and then loosely by DFT, which in a few left the potential's cell as it was.", "The energies of the metals with a U, and of O₂, F₂ and Cl₂, each have a shift that is fitted to measured formation enthalpies.", "A label such as La1 counts that element's sites, in the structure's order.", "The formation energy is relative to double hcp La, Mo's fitted energy and O₂'s fitted energy.", "Its gap is called direct or indirect in the zone of the magnetic cell, which is twice as large as the crystal's primitive cell and folds its bands.", "The gap in r²SCAN+U may be too narrow, but a U on Mo or W can also open a gap in a crystal that is really a metal.", "r²SCAN+U can choose the wrong magnetic order, or give one to a crystal that really has none.", "With a U, an order of the d orbitals can distort a crystal far more than it really does."], "caution": "Some of these results are doubtful; see the notes after them.", "values": {"formation_energy_eV_per_atom": -3.276, "energy_above_hull_meV_per_atom": 0, "band_gap_eV": 1.41, "gap_is_direct": false, "least_direct_gap_eV": 1.52, "density_g_per_cm3": 6.07, "volume_Å3_per_atom": 15.53, "magnetic_order": "antiferromagnetic", "kind_of_order_is_decided_in_this_method": true, "net_moment_μB_per_formula_unit": 0.0, "dimensions_of_bonding": 3, "is_polar": true, "nearest_neighbours_Å": {"Mo–O": 1.89, "La–O": 2.42}, "neighbours": {"La1, La2, La3 and La4": "7 O at 2.42 to 2.62 Å", "La5": "6 O at 2.44 to 2.52 Å [LaO₆ octahedron, angles 77 to 103°]", "Mo1": "6 O at 1.89 to 2.10 Å [MoO₆ octahedron, uneven bonds, angles 80 to 95°]", "Mo2": "6 O at 1.99 to 2.13 Å [MoO₆ octahedron, angles 79 to 98°]", "O1, O6, O8 and O11": "4 La at 2.42 to 2.47 Å", "O2, O5, O7 and O12": "1 Mo at 1.89 to 1.99 Å and 3 La at 2.44 to 2.62 Å", "O3 and O4": "2 Mo at 2.09 to 2.13 Å (100 to 101° apart) and 2 La at 2.43 to 2.49 Å", "O9 and O10": "2 Mo at 1.97 to 2.11 Å (90 to 92° apart) and 1 La at 2.46 to 2.52 Å"}, "shortest_distances_of_other_pairs_Å": {"Mo–Mo": 2.89, "La–Mo": 3.47, "La–La": 3.7}, "lowest_mixture_of_other_formulas": [{"formula": "La3MoO7", "space_group": "P2_12_12_1", "share_of_atoms": 0.868, "formation_energy_eV_per_atom": -3.321, "structure_is_from": "the Materials Project"}, {"formula": "LaMoO3", "space_group": "Pnma", "share_of_atoms": 0.132, "formation_energy_eV_per_atom": -2.956, "structure_is_by_analogy": true}], "energy_above_that_mixture_meV_per_atom": -3}, "structure": {"cell": {"a": 6.127, "b": 7.141, "c": 7.823, "alpha": 105.71, "beta": 90.06, "gamma": 115.33}, "sites": [["La", "1a", 0, 0, 0], ["La", "1a", 0.0043, 0.9998, 0.5273], ["La", "1a", 0.3819, 0.7656, 0.7167], ["La", "1a", 0.388, 0.7633, 0.1893], ["La", "1a", 0.6922, 0.3826, 0.8552], ["Mo", "1a", 0.4666, 0.3814, 0.359], ["Mo", "1a", 0.9382, 0.3821, 0.3531], ["O", "1a", 0.1005, 0.6964, 0.9384], ["O", "1a", 0.1214, 0.7045, 0.4385], ["O", "1a", 0.2001, 0.3802, 0.525], ["O", "1a", 0.2096, 0.3842, 0.1835], ["O", "1a", 0.2857, 0.0764, 0.2803], ["O", "1a", 0.2895, 0.0734, 0.7811], ["O", "1a", 0.5914, 0.6868, 0.4321], ["O", "1a", 0.5987, 0.6924, 0.9354], ["O", "1a", 0.6912, 0.3846, 0.541], ["O", "1a", 0.6982, 0.3781, 0.1764], ["O", "1a", 0.7858, 0.0676, 0.7757], ["O", "1a", 0.7995, 0.0592, 0.2827]], "relaxed_in": "r²SCAN+U (U = 2.7 eV on Mo)", "before_relaxation": {"source": "a calculated one from the Alexandria database", "space_group": "C2/m", "cell": {"a": 13.035, "b": 5.959, "c": 8.016, "beta": 107.95}, "sites": [["La", "2a", 0, 0, 0], ["La", "4i", 0.3102, 0, 0.1431], ["La", "4i", 0.3146, 0, 0.6725], ["Mo", "4h", 0, 0.2162, 0.5], ["O", "4i", 0.0013, 0, 0.6969], ["O", "4i", 0.4997, 0, 0.3317], ["O", "8j", 0.1572, 0.2495, 0.5767], ["O", "8j", 0.1569, 0.2511, 0.0791]]}}, "notes_on_the_results": {"notes": ["The crystal's structure is within 0.1 Å of space group C2.", "The crystal's relaxation began in space group C2/m with 19 atoms in the primitive cell, and didn't keep that symmetry.", "Through their 7 O, La1 and La3 each share edges with 7 La and 2 Mo, and corners with 3 La. Through their 7 O, La2 and La4 each share edges with 6 La and 2 Mo, and corners with 3 La and 2 Mo. Through its 6 O, La5 shares edges with 2 La, and corners with 8 La (La–O–La 121 to 123°) and 4 Mo. Through its 6 O, each Mo shares edges with 4 La and 2 Mo, and corners with 4 La.", "No other structure of this formula was found to lie lower.", "Occupations of the d shells' natural orbitals, out of 1 for each spin, with U = 2.7 eV on Mo: Mo1, majority 0.96, 0.42, 0.37, 0.35, 0.34 and minority 0.39, 0.36, 0.30, 0.29, 0.23; Mo2, majority 0.96, 0.95, 0.39, 0.33, 0.29 and minority 0.35, 0.31, 0.22, 0.17, 0.16.", "The electrons with a U may settle in several states, and this is the lowest that a search found in this cell. The orbitals with a U have less symmetry than the starting structure, and the atoms were free to follow.", "A U works against bonds between atoms of Mo or W, and favours moments in their place. In our tests the U stretched the Mo–Mo pairs of four halides 0.6 to 0.7 Å beyond their measured lengths, which r²SCAN alone missed by 0.2 to 0.3. It stretched two other crystals' by 0.2, and left several as they were. In this crystal, atoms of Mo or W have moments, and their polyhedra share edges or faces. Not all such neighbours really bond. But if these do, their moments, their couplings and the gap may be false, and a form with shorter bonds may be more stable. An oxide may also seem much more stable than it is: of 36 with such moments, the U lowered the energy above the hull in 28, and by over 100 meV per atom in 11."]}, "run_times": {"relaxation_and_ground_state": ["The learned potential PET-MAD, first guess at the structure, which DFT may not use (19 atoms): 13 s on 4 vCPUs (Intel Xeon).", "r²SCAN+U single point, 8 runs (19 atoms): from 16 s (72 k-points, light settings) to 77 s (162 k-points, spin-polarised) on 4 vCPUs, summing to 4.3 min.", "r²SCAN+U single point, 48 runs (spin-polarised): from 8 s (19 atoms, 120 k-points, light settings) to 2.3 min (38 atoms, 72 k-points) on 16 vCPUs, summing to 19 min.", "r²SCAN+U relaxation, 17 runs: from 9 s (19 atoms, 36 k-points, spin-polarised, 2 steps) to 5.0 min (38 atoms, 18 k-points, spin-polarised, 18 steps) on 16 vCPUs (AMD EPYC), summing to 22 min.", "r²SCAN+U single point (19 atoms, 72 k-points, spin-polarised, light settings): 35 s on 16 vCPUs (AMD EPYC).", "r²SCAN+U single point (19 atoms, 36 k-points, spin-polarised): 94 s on 4 vCPUs (AMD EPYC).", "r²SCAN+U search for the lowest filling of the orbitals, 2 runs (spin-polarised, light settings): 42 s (38 atoms, 4 k-points) and 2.1 min (19 atoms, 15 k-points) on 4 vCPUs (AMD EPYC).", "r²SCAN+U single point with band energies, 3 runs (38 atoms, 72 k-points, spin-polarised): from 77 s (bands at 15 k-points) to 2.6 min (bands at 88 k-points) on 16 vCPUs (AMD EPYC), summing to 6.2 min.", "Together these used 13 vCPU-hours."]}}